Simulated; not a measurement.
{"formula": "Hf2CoIr2CuGa2", "space_group": "P-4m2", "property": "Bader charges", "method": {"name": "r²SCAN, with Bader's analysis of the density", "program": "our DFT code", "known_error": "In our tests on over 100 crystals, our DFT code's and VASP's mean charges of an element differed by 0.01 e in the median, and by about 0.3 e at most, in perchlorates, where our DFT code's match a calculation with all the electrons."}, "notes": ["A Bader charge is not an oxidation state: in a salt it's usually smaller, and in an alloy it also counts how the atoms share the space.", "Our own script averages the atoms' charges, and gives any maximum of the density on a bond between two like atoms of a non-metal or metalloid to those atoms.", "Electrons between the atoms, as in an electride, count as an atom's unless the density has a maximum there.", "The values leave out spin–orbit coupling.", "The remaining notes are on the crystal's structure and ground state.", "r²SCAN puts the magnetic metals Cr, Fe and Co too low in energy beside many of their compounds, so one that has been made can seem unstable, most of all where that element is among its competing phases.", "r²SCAN can give a metal moments that are too large, or that the real one lacks, and can choose the wrong order."], "structure": {"cell": {"a": 4.396, "c": 6.245}, "sites": [["Hf", "2g", 0, 0.5, 0.2478], ["Co", "1a", 0, 0, 0], ["Ir", "1b", 0.5, 0.5, 0], ["Ir", "1d", 0, 0, 0.5], ["Cu", "1c", 0.5, 0.5, 0.5], ["Ga", "2g", 0, 0.5, 0.7531]], "relaxed_in": "r²SCAN", "starting_structure": "a calculated one from the Open Quantum Materials Database"}, "values": {"mean_charges_e": {"Hf": 1.69, "Co": -0.21, "Ir": -1.78, "Cu": -0.24, "Ga": 0.31}, "mean_basin_volumes_Å3": {"Hf": 12.2, "Co": 13.1, "Ir": 22.0, "Cu": 13.1, "Ga": 13.0}}, "ground_state": {"method": "r²SCAN", "program": "our DFT code", "energy_above_hull_meV_per_atom": 61, "magnetic_order": "antiferromagnetic"}, "run_times": {"this_property": ["Our DFT code, r²SCAN single point with Bader charges (16 atoms, 360 k-points, spin-polarised): 99 s on 16 vCPUs (AMD EPYC)."]}}